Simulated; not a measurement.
{"formula": "Ac6UO12", "space_group": "R-3", "property": "spin–orbit splittings at the band edges", "method": {"name": "r²SCAN with spin–orbit coupling", "program": "dft", "known_error": "In our tests on 11 semiconductors with no atom heavier than tellurium, r²SCAN's split-off energies were typically 5% under the measured ones (in Carrier and Wei, arXiv:cond-mat/0403409), while its gaps are usually too narrow, and its spin splittings have had only one test against measurement (Sakano et al., arXiv:1205.3005)."}, "notes": ["The bands, and so the gap, were made self-consistent with spin–orbit coupling, with no atom moved.", "The crystal has an inversion, which with time reversal keeps every level twofold, so no band's spins are split.", "Coordinates of k are in the reciprocal axes of the conventional cell.", "The remaining notes are on the crystal's structure and ground state.", "Where empty 5f levels set the gap, that in r²SCAN can be far narrower than a hybrid functional's, and we haven't tested it against measurement.", "With spin–orbit coupling a gap in r²SCAN is usually too narrow, so it needn't be nearer the real one than the gap without."], "structure": {"cell": {"a": 10.814, "c": 10.315}, "sites": [["Ac", "18f", 0.0455, 0.2533, 0.6486], ["U", "3a", 0, 0, 0], ["O", "18f", 0.0376, 0.2269, 0.4041], ["O", "18f", 0.0403, 0.1842, 0.8957]], "relaxed_in": "r²SCAN", "starting_structure": "a calculated one from the Alexandria database"}, "values": {"r²SCAN_gap_without_the_coupling_eV": 2.07, "r²SCAN_gap_with_the_coupling_eV": 1.89, "valence_top_at": "zone-boundary point k = (0.5, 0.5, 0)", "conduction_bottom_at": "zone-boundary point k = (0, 1, 0.5)", "valence_spin_splitting_meV": 0, "valence_spin_splitting_coefficient_α_eV_Å": 0, "conduction_spin_splitting_meV": 0, "conduction_spin_splitting_coefficient_α_eV_Å": 0}, "ground_state": {"method": "r²SCAN", "program": "dft", "energy_above_hull_meV_per_atom": 0, "magnetic_order": "none"}, "notes_on_the_results": {"notes": ["Without the coupling, neither edge is a threefold level that lies clear of the other bands, so no split-off energy is given."]}, "run_times": {"this_property": ["r²SCAN+SOC single point with band energies (19 atoms, 54 k-points, with a search for the band edges over many further k-points): 20 min on 16 vCPUs (Intel Xeon)."]}}